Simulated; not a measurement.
{"formula": "Li2AcAlO4", "space_group": "I-42m", "property": "spin–orbit splittings at the band edges", "method": {"name": "r²SCAN with spin–orbit coupling", "program": "dft", "known_error": "In our tests on 11 semiconductors with no atom heavier than tellurium, r²SCAN's split-off energies were typically 5% under the measured ones (in Carrier and Wei, arXiv:cond-mat/0403409), while its gaps are usually too narrow, and its spin splittings have had only one test against measurement (Sakano et al., arXiv:1205.3005)."}, "notes": ["The bands, and so the gap, were made self-consistent with spin–orbit coupling, with no atom moved.", "The remaining notes are on the crystal's structure and ground state.", "The gap in r²SCAN is typically 20 to 30% too narrow, by our tests.", "With spin–orbit coupling a gap in r²SCAN is usually too narrow, so it needn't be nearer the real one than the gap without."], "structure": {"cell": {"a": 5.287, "c": 6.823}, "sites": [["Li", "4d", 0, 0.5, 0.25], ["Al", "2a", 0, 0, 0], ["Ac", "2b", 0, 0, 0.5], ["O", "8i", 0.1932, 0.1932, 0.1514]], "relaxed_in": "r²SCAN", "starting_structure": "a calculated one from the Alexandria database"}, "values": {"r²SCAN_gap_without_the_coupling_eV": 4.97, "r²SCAN_gap_with_the_coupling_eV": 4.76, "valence_top_at": "Γ", "conduction_bottom_at": "Γ", "valence_spin_splitting_meV": 0, "valence_spin_splitting_coefficient_α_eV_Å": "under 0.05", "conduction_spin_splitting_meV": 0, "conduction_spin_splitting_coefficient_α_eV_Å": "under 0.05"}, "ground_state": {"method": "r²SCAN", "program": "dft", "energy_above_hull_meV_per_atom": 26, "magnetic_order": "none"}, "notes_on_the_results": {"notes": ["Without the coupling, neither edge is a threefold level that lies clear of the other bands, so no split-off energy is given.", "Spins at the valence edge: the band's two branches lie within 1 meV of each other. Near Γ they have no splitting that is linear in k, or one with a coefficient under 0.05 eV Å.", "Spins at the conduction edge: the band's two branches lie within 1 meV of each other. Near Γ they have no splitting that is linear in k, or one with a coefficient under 0.05 eV Å."]}, "run_times": {"this_property": ["r²SCAN+SOC single point with band energies (8 atoms, 5×5×5 k-mesh, with a search for the band edges over many further k-points): 14 s on 16 vCPUs (Intel Xeon)."]}}